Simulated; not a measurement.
{"formula": "Cu2InGaS4", "space_group": "I-42m", "property": "spin–orbit splittings at the band edges", "method": {"name": "r²SCAN with spin–orbit coupling", "program": "dft", "known_error": "In our tests on 11 semiconductors with no atom heavier than tellurium, r²SCAN's split-off energies were typically 5% under the measured ones (in Carrier and Wei, arXiv:cond-mat/0403409), while its gaps are usually too narrow, and its spin splittings have had only one test against measurement (Sakano et al., arXiv:1205.3005)."}, "notes": ["The bands, and so the gap, were made self-consistent with spin–orbit coupling, with no atom moved.", "The remaining notes are on the crystal's structure and ground state.", "r²SCAN puts Cu's and Ag's filled d levels too high, so such a compound's gap is typically 0.6 to 1.1 eV too narrow, and can close."], "caution": "Some of these results are doubtful; see the notes after them.", "values": {"r²SCAN_gap_without_the_coupling_eV": 0.59, "r²SCAN_gap_with_the_coupling_eV": 0.57, "valence_top_at": "Γ", "conduction_bottom_at": "Γ", "valence_spin_splitting_meV": 0, "valence_spin_splitting_coefficient_α_eV_Å": 0.09, "conduction_spin_splitting_meV": 0, "conduction_spin_splitting_coefficient_α_eV_Å": 0.14}, "structure": {"cell": {"a": 5.427, "c": 10.775}, "sites": [["Cu", "4d", 0, 0.5, 0.25], ["In", "2a", 0, 0, 0], ["Ga", "2b", 0, 0, 0.5], ["S", "8i", 0.2346, 0.2346, 0.3672]], "relaxed_in": "r²SCAN", "starting_structure": "a calculated one from the Alexandria database"}, "ground_state": {"method": "r²SCAN", "program": "dft", "energy_above_hull_meV_per_atom": 3, "magnetic_order": "none"}, "notes_on_the_results": {"notes": ["r²SCAN's gap with the coupling, 0.57 eV, is well under HSE06's with spin–orbit coupling, 1.41, which can make the spin splittings many times too large.", "Without the coupling, the valence edge at Γ has three levels within 164 meV. With it, the second pair of levels there lies 42 meV lower than the first, and the third 188 meV lower. The closest fit to one threefold level has a split-off energy of 56 meV. That doesn't count as a value, since unrelated levels can fit an energy so far under their spread by chance.", "Without the coupling, the conduction edge isn't a threefold level that lies clear of the other bands, so it gets no split-off energy.", "Spins at the valence edge: the band's two branches lie within 1 meV of each other. Near Γ they part by 2αk, with a linear coefficient α of 0.09 eV Å across [0 0 1] and next to nothing along it. The two branches carry next to no spin. What they have is about 1% of a full spin, and its share on one axis, 50%, doesn't count.", "Spins at the conduction edge: the band's two branches lie within 1 meV of each other. Near Γ they part by 2αk, with a linear coefficient α of 0.14 eV Å across [0 0 1] and next to nothing along it. The spins turn the opposite way to k as k goes round the point, in Dresselhaus's pattern. Their component along any one axis makes up at most 50% of their squared length, with each direction of k weighted by its splitting squared. By the same measure, Rashba's pattern makes up 0%."]}, "run_times": {"this_property": ["r²SCAN+SOC single point with band energies (8 atoms, 5×5×5 k-mesh, with a search for the band edges over many further k-points): 17 s on 16 vCPUs (AMD EPYC)."]}}